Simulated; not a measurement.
{"formula": "Ho2Be2SiO7", "space_group": "P-42_1m", "property": "Seebeck coefficient against doping and temperature", "of": {"carriers": "electrons"}, "method": {"name": "Boltzmann equation at a constant relaxation time, on HSE06's bands without spin–orbit coupling, as our own script fitted them to its levels and r²SCAN's", "program": "Our DFT code and BoltzTraP2 26.3.1", "known_error": "In our only tests with gaps over 1 eV in r²SCAN, on three oxides and TiCoSb, whose gaps reach 2.2 eV, it fell short of all 14 measured coefficients, typically by a third. Those tests were with spin–orbit coupling."}, "notes": ["BoltzTraP2 interpolated the bands from 81 k-points that symmetry leaves distinct, and misses further points near the edges by about 3 meV.", "Each mass is that of one parabolic band with as many electrons and the same conductivity or Seebeck coefficient.", "The values without an axis are for grains of all orientations side by side.", "While one sign of carrier conducts, the coefficient depends on how the relaxation time changes with energy, and not on its length. The second set of values has scattering in proportion to the density of states, which in doped crystals missed measurements by more, nearly always falling short, and sometimes had the wrong sign.", "The highest power factor is sought among the dopings of 10¹⁷ to 10²¹ per cm³ that give the coefficient the carriers' own sign, and leave the Fermi level within 0.5 eV of the gap.", "Doping only moves the Fermi level in the static crystal's bands, which is crude at 10²¹ per cm³. Phonon drag and polarons are left out, and whether the crystal can be so doped or so heated isn't calculated.", "The remaining notes are on the crystal's structure and ground state.", "Ho is calculated as trivalent, with its 4f electrons held in the core, so their moment and levels are left out. Its PAW file is pslibrary's, regenerated with an added f projector that was set by agreement with VASP.", "The gap in r²SCAN is usually too narrow, but the 4f levels that are left out, above all Pr's and Tb's, can really lie inside a wide gap, and make the real one narrower still."], "caution": "Some of these results are doubtful; see the notes after them.", "values": {"net_doping_per_cm3": [1e+18, 1e+19, 1e+20, 1e+21], "seebeck_coefficient_microvolt_per_K": {"300 K": [-416, -224, -75, null], "600 K": [-506, -311, -134, null], "900 K": [-561, -364, -178, -51]}, "seebeck_coefficient_with_scattering_by_density_of_states_microvolt_per_K": {"300 K": [-365, -178, -45, null], "600 K": [-453, -259, -89, null], "900 K": [-504, -307, -125, 12]}, "seebeck_coefficient_by_axis_microvolt_per_K": {"a": {"300 K": [-416, -224, -75, null], "600 K": [-506, -310, -134, null], "900 K": [-559, -362, -176, -36]}, "c": {"300 K": [-416, -224, -75, null], "600 K": [-507, -312, -136, null], "900 K": [-564, -367, -183, -78]}}, "conductivity_over_relaxation_time_1e18_per_ohm_m_s": {"300 K": [0.05, 0.5, 4.6, null], "600 K": [0.047, 0.47, 4.4, null], "900 K": [0.044, 0.44, 4.1, 26]}, "conductivity_over_relaxation_time_by_axis_1e18_per_ohm_m_s": {"a": {"300 K": [0.053, 0.53, 4.9, null], "600 K": [0.05, 0.49, 4.7, null], "900 K": [0.046, 0.46, 4.3, 25]}, "c": {"300 K": [0.044, 0.44, 4.1, null], "600 K": [0.042, 0.41, 3.9, null], "900 K": [0.039, 0.39, 3.7, 26]}}, "fermi_level_above_the_conduction_band_bottom_eV": {"300 K": [-0.06, 0.01, 0.13, null], "600 K": [-0.18, -0.05, 0.11, null], "900 K": [-0.32, -0.13, 0.08, 0.47]}, "conductivity_mass_in_electron_masses": {"300 K": [0.56, 0.57, 0.61, null], "600 K": [0.6, 0.6, 0.64, null], "900 K": [0.64, 0.65, 0.68, 1.1]}, "seebeck_mass_in_electron_masses": {"300 K": [0.55, 0.55, 0.56, null], "600 K": [0.55, 0.55, 0.56, null], "900 K": [0.56, 0.56, 0.57, 0.57]}, "highest_power_factor_over_relaxation_time_1e10_W_per_m_K2_s": {"300 K": 3.0, "600 K": 8.0, "900 K": 13}, "doping_at_that_power_factor_per_cm3": {"300 K": 3e+19, "600 K": 9e+19, "900 K": 2e+20}, "seebeck_coefficient_at_that_power_factor_microvolt_per_K": {"300 K": -137, "600 K": -139, "900 K": -148}, "gap_of_these_bands_eV": 6.9}, "structure": {"cell": {"a": 7.25, "c": 4.73}, "sites": [["Ho", "4e", 0.1586, 0.6586, 0.4923], ["Be", "4e", 0.3628, 0.8628, 0.0415], ["Si", "2a", 0, 0, 0], ["O", "2c", 0, 0.5, 0.8172], ["O", "4e", 0.3585, 0.8585, 0.7079], ["O", "8f", 0.0818, 0.1623, 0.7984]], "relaxed_in": "r²SCAN", "starting_structure": "a measured one from the Crystallography Open Database"}, "ground_state": {"method": "r²SCAN", "program": "our DFT code", "energy_above_hull_meV_per_atom": 0, "magnetic_order_without_4f_moments": "none"}, "notes_on_the_results": {"notes": ["The bands are r²SCAN's, corrected by a fit to HSE06's own levels at 39 k-points. Near the edges the fit misses a point that is left out of it by about 1 meV, on average.", "The bands have a gap of 6.90 eV, against a gap of 5.83 eV in r²SCAN. The 4f electrons of Ho are held in the core. That leaves out their moments, which would scatter the carriers, and their levels, which may lie in the gap and trap them.", "Within 0.3 eV of their bottom, the conduction bands have minima at Γ (one valley).", "These bands leave out spin–orbit coupling, which our DFT code can't give with the PAW files that we made to hold 4f in the core. It would change the coefficient wherever it splits or moves a band's edge. In VASP's r²SCAN, the bands have a gap of 5.82 eV with it, and a gap of 5.84 eV without.", "A null Seebeck coefficient at one doping is where the Fermi level would lie over 0.5 eV beyond the gap, which wasn't calculated."]}, "run_times": {"this_property": ["Our DFT code, r²SCAN single point with band energies, 5 runs (24 atoms, 48 k-points): from 13 s (bands at 3 k-points) to 22 s (bands at 17 k-points) on 4 vCPUs (Intel Xeon), summing to 86 s.", "Our DFT code, r²SCAN single point with band energies (24 atoms, 48 k-points, bands at 66 k-points): 24 s on 16 vCPUs (Intel Xeon).", "Gaussian-process model of a hybrid's correction to the bands, 3 runs: 1 to 2 s each on 4 vCPUs (Intel Xeon), summing to 4 s.", "Our DFT code, HSE06 single point with band energies, 2 runs (24 atoms, 36 k-points, light settings): 4.4 min (bands at 12 k-points) and 8.0 min (bands at 18 k-points) on 16 vCPUs (Intel Xeon).", "BoltzTraP2, band interpolation and Boltzmann transport (24 atoms, 17 bands, 81 irreducible k-points): 5 s on 4 vCPUs (Intel Xeon).", "BoltzTraP2, band interpolation and search for valleys (24 atoms, 17 bands, 81 irreducible k-points): 2 s on 4 vCPUs (Intel Xeon).", "Together these used 3.5 vCPU-hours."]}}